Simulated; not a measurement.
{"step": "CH3CH(CH3)OH* → CH3CH(CH2)OH* + H*", "covered_by": "CO*, 8 in the cell, or 7.8 a nm²", "face": "Ir(111)", "about": "Part of a network of reactions for the thermal atomic layer deposition of Ir on itself. The slab was cut from the crystal at rev-vdW-DF2's lattice (a = 3.859 Å), and is 11.1 Å thick, with its lowest 67% of atoms held. In rev-vdW-DF2's tests of this slab with Cl, CO and an adatom, a finer k-mesh than the energies' moved an energy of adsorption by up to 0.02 eV (1.0%), a wider cell (where the site was the same) by 0.05 eV (2.3%), and more held layers by 0.06 eV (2.9%), where the percentages are of those energies' mean size.", "method": "Plane-wave PAW DFT in our DFT code. rev-vdW-DF2 made the structures and vibrations, from starts that learned potentials proposed, and r²SCAN+rVV10, optB88-vdW and RPBE are single points on those structures. optB88-vdW is close kin to rev-vdW-DF2, so their agreement shows little. RPBE has no dispersion, so it binds large fragments too weakly, to the slab and to each other. A star marks what is adsorbed. Energies are electronic, with no zero-point energy unless they say so. PET-MAD ran with D3 dispersion. The slab is Ir96, with its lowest 64 atoms held, in a cell of 1.03 nm² by 30 Å, with a dipole correction. Its k-mesh is 2×2 shifted for structures and 3×3 shifted for energies, which are extrapolated from a Gaussian smearing of 0.2 eV. Each energy had a search for lower electronic states. rev-vdW-DF2's also tested for a magnet, and the other methods have spin only where it found one. In a bond or a structure the slab's atoms are marked (s) and the layer's (l), and z is from the slab's highest atom under the layer alone. Atoms count as bonded within 1.22 times the sum of their covalent radii plus 0.1 Å, and hollows of different stacking aren't told apart. Wavenumbers are with the slab held still, so by the reduced mass the stretch of a bond to one of its atoms is too low, by up to about half where that atom is much the lighter. The layer is held still too, so the stretch of a heavy atom's bond to one of its light atoms can be several times too low. The layer's copies are spectators, and whatever the equation names is added to them. Every structure has that same count, which stay whole on the slab but are arranged anew, and its energy is taken against the layer alone, as its own search arranged it, which needn't be the lowest way. What is added can squeeze the spectators into the rest of a small cell, which can cost more than on a wide face at this coverage. Only a metal atom that is added, bare or in a complex, may bond to spectators, and not if one of its ligands is their like. Any other bond to one counts as another species, and so as another step. Whether such a layer would form, or last at a process's temperature, isn't tested here. Each reactant and product is at its lowest found, in a cell of its own with the whole layer.", "the_layer_alone_in_rev-vdW-DF2": {"copies_by_their_bonds": {"C to 1 Ir": 8}}, "search": "The learned potential PET-MAD began 18 scans and 40 guesses with the bonds half made, tried tops in 112 further arrangements of the spectators, and refined the lowest. DFT tried 3 of its lowest paths, and a lower one may exist. Moves between sites, of the spectators too, are taken to be faster than the step.", "known_errors": ["Against 15 barriers of small molecules on Ru, Rh, Ir and NiAl, derived from measurements (three are those of functionals that match molecular beams, one of them RPBE), the mean absolute error was 0.41 eV (46% of the mean size) in rev-vdW-DF2, 0.50 (55%) in r²SCAN+rVV10, 0.35 (39%) in optB88-vdW and 0.16 (18%) in RPBE. On average rev-vdW-DF2 put the 7 from the gas 0.56 eV (77%) too low, the 5 splittings on the surface 0.29 eV (31%) too low and the 3 recombinations 0.28 eV (22%) too high. In rev-vdW-DF2, 29 differences between them of over 0.2 eV (0.87 on average) were 58% off, and 86% had the right sign. So rev-vdW-DF2 missed our pass mark (0.2 eV and 25%, with differences under 50% off and 85% right in sign). RPBE met it. Trends between faces are barely tested. No measured case had a halogen, a precursor or a large ligand, or was on Mo or a silicide.", "That check is of clean faces. Among spectators only two values were checked, water's binding among O on Ru and CO's barrier to burning among O on Rh (with 0.44 of a layer, against the measured 0.5), and the mean absolute error was 0.18 eV (20% of the mean size) in rev-vdW-DF2, 0.33 (37%) in r²SCAN+rVV10, 0.18 (21%) in optB88-vdW and 0.27 (30%) in RPBE. These are too few for a pass.", "A lower arrangement may exist. A fragment that is no step's reactant has seldom had such a start.", "Of 161 random states and tops on covered faces, a search twice as long from another seed found one lower by over 0.1 eV for 29 (18%), by 1.12 eV at most, and only a higher one for 25. It found one for 1 of the 2 that had none.", "In 14 random cases with no spin in the narrower cells, VASP's r²SCAN+rVV10 gave the saddles' heights over their two ends within 0.008 eV of this program's on average (1.0% of their mean size), and 0.04 eV at worst."], "outcome": "The top is a saddle that was converged on DFT's forces, with a negative curvature along its mode. DFT relaxations from its two sides gave the structures before and after it. Those could stop at 0.05 eV/Å, so either may be a shelf and no true minimum.", "top_above_the_reactants_eV": {"covered": {"rev-vdW-DF2": 1.03, "r²SCAN+rVV10": 0.94, "optB88-vdW": 1.16, "RPBE": 1.38, "range": "0.44 eV, 39% of their mean size (0.22 eV without RPBE)"}, "clean": {"rev-vdW-DF2": 0.66, "r²SCAN+rVV10": 0.59, "optB88-vdW": 0.78, "RPBE": 0.91}}, "top_above_the_free_molecule_eV": {"covered": {"rev-vdW-DF2": 0.52, "r²SCAN+rVV10": 0.15, "optB88-vdW": 0.54, "RPBE": 2.37, "range": "2.22 eV, 248% of their mean size (0.39 eV without RPBE)", "signs": "agree"}, "clean": {"rev-vdW-DF2": -0.2, "r²SCAN+rVV10": -0.5, "optB88-vdW": -0.13, "RPBE": 0.95}}, "rise_of_the_top_from_the_clean_face_eV": {"rev-vdW-DF2": 0.72, "r²SCAN+rVV10": 0.65, "optB88-vdW": 0.67, "RPBE": 1.43, "range": "0.78 eV, 90% of their mean size (0.07 eV without RPBE)", "signs": "agree"}, "rates": {"about": "By transition-state theory, at kT/h over the highest in free energy of the top and the two sides, with no tunnelling, diffusion or count of equivalent paths. Where two fragments meet, a constant is per site, and is to be multiplied by both coverages. The adsorbate's atoms vibrate harmonically on a rigid slab, with imaginary modes and those under 50 cm⁻¹ raised to that, which understates the entropy of what is loosely bound. They leave out the layer's own vibrations and the entropy of its arrangements. The products apart have no energy here, so no rise to them is counted.", "°C": [200, 300, 400], "forward": {"rev-vdW-DF2_zero_point_change_to_the_top_eV": -0.12, "rev-vdW-DF2_prefactor_over_the_top_at_300_°C_per_s": "1.3e+12", "log10_rate_constant_per_s": {"rev-vdW-DF2": [2.4, 4.1, 5.3], "r²SCAN+rVV10": [3.3, 4.9, 6.0], "optB88-vdW": [0.9, 2.9, 4.3], "RPBE": [-1.4, 1.0, 2.7], "range": [4.7, 3.9, 3.3], "range_without_RPBE": [2.4, 2.0, 1.7]}}, "from_the_gas": {"about": "Of an ideal gas that is trapped at every collision, and then either leaves or takes this step, on 15 sites a nm². It assumes a free way to where the path begins, which may be a ready hole in the layer, so the real chance may be orders of magnitude lower.", "collisions_per_site_and_s_at_10_Pa": [10000.0, 9500.0, 8700.0], "log10_chance_per_collision_if_the_way_in_is_free": {"rev-vdW-DF2": [-10.5, -9.6, -8.8], "r²SCAN+rVV10": [-6.6, -6.3, -6.1], "optB88-vdW": [-10.7, -9.7, -9.0], "RPBE": [-30.3, -25.9, -22.7], "range": [23.7, 19.6, 16.6], "range_without_RPBE": [4.1, 3.4, 2.9]}}}, "in_rev-vdW-DF2": {"apart": {"CH3CH(CH3)OH*": "O to 1 Ir", "H*": "H to 1 Ir"}, "along_the_path": {"before": {"eV_against_the_top_on_the_structures_mesh": -0.85, "parting_C7–H8_Å": 1.11, "bonded": "O to 1 Ir"}, "top": {"eV_against_the_top_on_the_structures_mesh": 0.0, "parting_C7–H8_Å": 1.5, "bonded": "C to 1 Ir; H to 1 Ir; O to 1 Ir"}, "after": {"eV_against_the_top_on_the_structures_mesh": -0.49, "parting_C7–H8_Å": 2.27, "bonded": "C to 1 Ir; H to 3 Ir; O to 1 Ir"}}, "at_the_top": {"bonds_to_the_slab_Å": {"C7–Ir(s)": [2.31], "H8–Ir(s)": [1.64], "O11–Ir(s)": [2.26]}, "own_bonds_Å": {"C1–C5": 1.52, "C5–C7": 1.51, "C5–O11": 1.46}, "bader_charge_e": 0.18, "bader_charges_e": {"C1": 0.02, "C5": 0.45, "C7": -0.12, "O11": -1.03}, "work_function_eV": {"the_layer_alone": 6.23, "with_it": 5.34}, "wavenumbers_cm-1": "830i 85 115 190 210 213 240 282 389 442 473 513 608 746 831 911 990 1043 1074 1146 1197 1236 1290 1344 1362 1388 1437 1443 1952 2924 2937 2950 3010 3020 3033 3602", "to_the_nearest_spectators_Å": ["H12–C(l) 2.38", "H8–C(l) 2.54", "O11–C(l) 2.71"], "structure_Å": "C1 0.00 0.00 4.21; H2 0.78 0.56 4.75; H3 -0.98 0.44 4.45; H4 0.03 -1.04 4.57; C5 0.27 0.06 2.72; H6 1.27 -0.37 2.49; C7 0.13 1.46 2.18; H8 0.90 2.32 1.22; H9 -0.91 1.80 2.24; H10 0.71 2.13 2.84; O11 -0.74 -0.74 2.03; H12 -0.80 -1.61 2.48; Ir(s) 0.53 1.41 -0.10; Ir(s) -0.76 -0.96 -0.22; C(l) 0.89 -3.14 1.79; C(l) 3.20 1.39 1.79; C(l) -3.40 -1.20 1.80"}}, "notes": ["In RPBE the reactant lies above the free molecule at this structure, so barriers and rates from that state mean little there."], "run_times": ["a search for a fragment's layers with the learned potential PET-MAD (136 atoms): 3,047 s on 16 vCPUs (AMD EPYC).", "anneals by molecular dynamics, and relaxations with a learned potential, and not DFT (112 atoms): 83 s on one shared H100.", "relaxations with a learned potential, and not DFT (112 atoms): 2 s on one shared H100.", "rev-vdW-DF2 relaxation of a slab in our DFT code, 5 runs (112 atoms): 79 to 136 s each on 16 vCPUs (AMD EPYC, Intel Xeon).", "rev-vdW-DF2 single point on a slab in our DFT code, with a search for lower electronic states, 4 runs (112 to 124 atoms): 76 to 1,524 s each on 16 vCPUs (AMD EPYC, Intel Xeon).", "a search for a fragment's poses with the learned potential PET-MAD (108 atoms): 868 s on 16 vCPUs (AMD EPYC).", "a search for a step's saddles with the learned potential PET-MAD, 2 runs (108 to 124 atoms): 741 to 1,744 s each on 16 vCPUs (AMD EPYC, Intel Xeon).", "a search for a fragment's poses among spectators with the learned potential PET-MAD (124 atoms): 700 s on 16 vCPUs (AMD EPYC).", "rev-vdW-DF2 search for a saddle and its ends in our DFT code, with the learned potential PET-MAD choosing the steps (124 atoms): 2,280 s on 16 vCPUs (Intel Xeon).", "r²SCAN+rVV10 single point on a slab in our DFT code, with a search for lower electronic states, 2 runs (112 to 124 atoms): 306 to 345 s each on 16 vCPUs (AMD EPYC).", "optB88-vdW single point on a slab in our DFT code, with a search for lower electronic states, 2 runs (112 to 124 atoms): 107 to 125 s each on 16 vCPUs (AMD EPYC, Intel Xeon).", "RPBE single point on a slab in our DFT code, with a search for lower electronic states, 2 runs (112 to 124 atoms): 60 to 200 s each on 16 vCPUs (AMD EPYC, Intel Xeon).", "rev-vdW-DF2 force constants of an adsorbate by finite differences in our DFT code, 2 runs (124 atoms): 966 to 1,047 s each on 16 vCPUs (AMD EPYC)."]}